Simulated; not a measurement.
{"formula": "MnCoZn", "space_group": "I4mm", "property": "magnetic ground state among collinear orders", "method": {"name": "r²SCAN", "program": "dft", "known_error": "On metals of V to Ni other than oxides and halides in our tests, it told rightly whether a magnet has a net moment or is an antiferromagnet in 82 of 96, made strong magnets' net moments 14% too large on average, and gave moments to 13 of 22 that have no magnetic order. Its competing phases and elements may have used any of our builds. Put on one zero, their energies agreed within 0.13 meV per atom in nine of ten, but about one magnetic run in fifty ended in another state."}, "notes": ["The moments are spins alone, and a site's is that within a sphere whose radius is about 0.4 of its atom's shortest bond.", "Moments that are too large can reverse the polarisation's sign, as they do in iron.", "r²SCAN puts the magnetic metals Cr, Fe and Co too low in energy beside many of their compounds, so one that has been made can seem unstable, most of all where that element is among its competing phases.", "In our tests r²SCAN made most magnetic metals' net moments too large, a few by over half. A weak moment can be several times too large, and even a large one may not be real.", "r²SCAN's large moments on Mn made several metals' volumes over 5% too large in our tests."], "caution": "Some of these results are doubtful; see the notes after them.", "structure": {"cell": {"a": 2.955, "c": 8.606}, "sites": [["Mn", "2a", 0, 0, 0], ["Co", "2a", 0, 0, 0.3455], ["Zn", "2a", 0, 0, 0.6846]], "relaxed_in": "r²SCAN", "starting_structure": "a calculated one from the Alexandria database"}, "values": {"magnetic_order": "ferromagnetic", "kind_of_order_is_decided_in_this_method": false, "net_moment_μB_per_formula_unit": 4.76, "magnetisation_T": 1.48, "site_moments_μB": {"Mn": 3.43, "Co": 1.52, "Zn": -0.07}, "spin_polarisation_at_fermi_level_percent": -16, "list_of_orders": [{"order": "parallel spins", "energy_meV_per_magnetic_atom": 0}, {"order": "spins opposed in none of the Co–Mn pairs at 2.48 Å and all at 2.98 Å", "energy_meV_per_magnetic_atom": 16.1}, {"order": "spins opposed in 1/4 of the Co–Mn pairs at 2.48 Å and none at 2.98 Å", "energy_meV_per_magnetic_atom": 95}, {"order": "spins opposed in half of the Co–Mn pairs at 2.48 Å and none at 2.98 Å", "energy_meV_per_magnetic_atom": 141}, {"order": "Co opposed to Mn (spins opposed in all of the Co–Mn pairs at 2.48 Å and all at 2.98 Å)", "energy_meV_per_magnetic_atom": 284}]}, "ground_state": {"method": "r²SCAN", "program": "dft", "energy_above_hull_meV_per_atom": 45}, "notes_on_the_results": {"notes": ["By their coarse meshes of k-points, the list's energies can be several meV off.", "The polarisation is averaged over about 0.1 eV, and is negative since it favours the minority spin.", "The magnetic order is undecided, since the lowest states are too close to rank with confidence. One of them has opposed spins and no net moment, and the values are for another.", "This is the lowest state found from ten collinear starts. The list's distances and energies, per Mn or Co atom, are from rougher runs with fewer k-points, on the structure relaxed from parallel spins. With the two compared states relaxed and with the full k-points, the best other state lies 0.3 meV per Mn or Co atom higher. The list leaves out further states, from +155 up.", "The best other state, which lay at +16.1 meV per Mn or Co atom in the rougher runs, has relaxed into a structure that differs from the ground state's by a strain of up to 3.4%. A start with parallel spins that is relaxed from there reaches no clearly lower form."]}}